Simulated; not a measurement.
{"pair": "Cd–Pt", "atomic_numbers": [48, 78], "series": ["Short-range repulsion between Cd and another atom", "Short-range repulsion between Pt and another atom"], "about": "The energy of two neutral atoms as they're pushed together, over that of the separate atoms in the same method. It sets how an ion scatters and slows in plasma etching, sputtering and implantation. Each value is that of the lowest electronic state found with the nuclei at rest. A real collision can be too fast to stay in that state, and can eject electrons, and in a solid the neighbours change the last few eV.", "method": "All-electron calculations in PySCF, spin-unrestricted, with scalar relativity (spin-free X2C), Gaussian nuclei, density fitting and no spin–orbit coupling. The basis is Dyall's uncontracted all-electron triple-zeta one, to which we added even-tempered diffuse functions, and d and f functions in its gaps. It has no counterpoise correction. Of the functionals, r²SCAN is the main one, and only ωB97M-V has a term for dispersion.", "search": "At each distance r²SCAN searched the spins and the numbers of filled σ, π, δ and φ orbitals, in the like double-zeta basis, with real orbitals and the symmetry C2v. It moved one electron at a time, tried the neighbouring distances' configurations and orbitals, and tried opposite spins on the two atoms. The other methods ranked up to twelve of its configurations within 2 eV of its lowest, in that basis. Its own lowest few and each of theirs were then run in the triple-zeta basis, where each method gives its lowest. They all start from r²SCAN's orbitals, so they can miss a state that it puts higher or lacks, as where Hartree–Fock would part the two spins further, or slide into another of the same symmetry. No solution's stability was tested, so one may be a saddle point, and too high. For each free atom, up to eight within 2 eV were run in every method. A d-block atom was also run from every high-spin filling of its s and d orbitals, and of their hybrids. Under about 100 eV, Hartree–Fock then made a like search of its own for the pair, and gives the lower of its two results. MP2 and CCSD(T) weren't run on that search's states.", "correlated_methods": "CCSD(T) is unrestricted MP2 in the triple-zeta basis, plus the difference between CCSD(T) and MP2 in the double-zeta one, without its highest empty orbitals. For the pair it's the lowest over the configurations that are lowest in r²SCAN, ωB97M-V or MP2. A run with an amplitude over 0.6 has broken down, and isn't counted, for the pair or for an atom. CCSD(T) also needs the same Hartree–Fock determinant in both bases. So under 100 eV it isn't given where a jump in the difference between their MP2 correlation energies suggests otherwise, as at about 0.2% of points. MP2 and CCSD(T) correlate the outer 22 of the 126 electrons, and are given only at distances where a gap still lies between those and the rest. In MP2 tests of four heavy pairs that freeze shallow shells, that raised the repulsion by up to 4% at 20 to 110 eV, and by up to 16% at a few eV.", "formulas": "ZBL, Kr–C and Molière aren't calculations of this pair. They're the general screened Coulomb formulas that simulators of sputtering and implantation use, with the last two on Firsov's screening length, as in SDTrimSP's manual (Mutzke et al., report IPP 2019-02).", "numerical_checks": "A sample of 89 pairs was searched again, about twice as widely. Atoms with open d shells are the hardest to search, and there is one such atom in 39 of those pairs, and two in 14. Of the sample's 1845 distances, the second search was over 0.05 eV lower at 5 (at worst by 0.08 eV, for Mg–La at 2.2 Å, or 4% of its energy of 2.11 eV), and the first at 4 (at worst by 0.12 eV, for Br–Zr at 2 Å, or 7.1% of its energy of -1.67 eV). At 24 test geometries of 12 pairs, a much finer grid, exact integrals on the same density, and dropping fewer nearly dependent functions each moved r²SCAN's repulsion by at most 0.004 eV, and at most 0.7%.", "lab_check": "This sort of pair hasn't been checked against measurements, which we have only for pairs of noble gases. Pairs of noble gases missed our check against 26 curves of 14 pairs, which were fitted to the scattering of fast beams between 1954 and 1974, and mostly come from one review (Leonas, Sov. Phys. Usp. 15, 266 (1973)). At the middles of those curves, from 0.4 to 78 eV, r²SCAN's closest approach is off by a mean 5.4% (the mark was 5%, the signed mean is +3.7% and the worst 13%), CCSD(T)'s by 5.4% and the ZBL formula's by 9.7%. In its changes between pairs, of a mean 0.61 Å, r²SCAN is off by 21% (the mark was a third), with the right sign in 219 of the 222 over 0.1 Å.", "doubts": ["All the methods lack spin–orbit coupling, which is strong in Pt. In rough tests of six pairs with W, Pt, Pb or Bi (smeared r²SCAN without spin, in the double-zeta basis), it raised the repulsion by 8 to 48% at 2 to 5 eV, and moved it by up to 5% near 35 eV, and by at most 0.6% over 200 eV. So the last few eV are probably too low, and the free atom's spin needn't be the real one's.", "Some of these results are doubtful; see the notes after them."], "free_atoms_in_r²SCAN": {"Cd": {"spin": 0, "highest_filled_level_eV": -5.84}, "Pt": {"spin": 2, "highest_filled_level_eV": -5.54}}, "energies_eV": [{"distance_Å": 0.4, "r²SCAN": 8265.9, "LDA": 8244.4, "PBE0": 8260.6, "ωB97M-V": 8265.3, "Hartree–Fock": 8275.3, "ZBL": 9045.4, "Kr–C": 7884.5, "Molière": 9547.2}, {"distance_Å": 0.45, "r²SCAN": 5741.0, "LDA": 5724.2, "PBE0": 5737.5, "ωB97M-V": 5741.2, "Hartree–Fock": 5747.6, "ZBL": 6372.9, "Kr–C": 5484.9, "Molière": 6900.4}, {"distance_Å": 0.5, "r²SCAN": 4113.4, "LDA": 4099.8, "PBE0": 4110.7, "ωB97M-V": 4113.7, "Hartree–Fock": 4119.2, "ZBL": 4593.3, "Kr–C": 3902.4, "Molière": 5062.5}, {"distance_Å": 0.6, "r²SCAN": 2263.8, "LDA": 2253.2, "PBE0": 2262.0, "ωB97M-V": 2264.1, "Hartree–Fock": 2269.7, "ZBL": 2515.4, "Kr–C": 2083.3, "Molière": 2813.4}, {"distance_Å": 0.7, "r²SCAN": 1299.0, "LDA": 1290.8, "PBE0": 1297.9, "ωB97M-V": 1299.6, "Hartree–Fock": 1304.7, "ZBL": 1452.2, "Kr–C": 1172.7, "Molière": 1611.2}, {"distance_Å": 0.8, "r²SCAN": 762.2, "LDA": 756.1, "PBE0": 761.4, "ωB97M-V": 762.7, "Hartree–Fock": 766.3, "ZBL": 872.3, "Kr–C": 685.5, "Molière": 942.4}, {"distance_Å": 0.9, "r²SCAN": 463.8, "LDA": 459.1, "PBE0": 463.4, "ωB97M-V": 464.3, "Hartree–Fock": 467.2, "MP2": 466.1, "CCSD(T)": 466.5, "ZBL": 540.8, "Kr–C": 411.6, "Molière": 560.1}, {"distance_Å": 1.0, "r²SCAN": 293.3, "LDA": 289.2, "PBE0": 293.0, "ωB97M-V": 293.7, "Hartree–Fock": 296.9, "MP2": 294.9, "CCSD(T)": 295.4, "ZBL": 344.4, "Kr–C": 252.0, "Molière": 337.0}, {"distance_Å": 1.1, "r²SCAN": 188.9, "LDA": 185.5, "PBE0": 189.1, "ωB97M-V": 189.7, "Hartree–Fock": 192.9, "MP2": 190.6, "CCSD(T)": 191.0, "ZBL": 224.5, "Kr–C": 156.6, "Molière": 204.9}, {"distance_Å": 1.2, "r²SCAN": 122.3, "LDA": 119.2, "PBE0": 122.6, "ωB97M-V": 123.2, "Hartree–Fock": 127.0, "MP2": 122.8, "CCSD(T)": 123.8, "ZBL": 149.5, "Kr–C": 98.4, "Molière": 125.6}, {"distance_Å": 1.3, "r²SCAN": 78.98, "LDA": 76.43, "PBE0": 79.53, "ωB97M-V": 80.1, "Hartree–Fock": 83.85, "MP2": 79.36, "CCSD(T)": 80.4, "ZBL": 101.5, "Kr–C": 62.37, "Molière": 77.5}, {"distance_Å": 1.4, "r²SCAN": 50.84, "LDA": 48.66, "PBE0": 51.49, "ωB97M-V": 52.05, "Hartree–Fock": 55.64, "MP2": 50.99, "CCSD(T)": 52.04, "ZBL": 70.08, "Kr–C": 39.81, "Molière": 48.12}, {"distance_Å": 1.5, "r²SCAN": 32.38, "LDA": 30.5, "PBE0": 33.05, "ωB97M-V": 33.57, "Hartree–Fock": 36.8, "MP2": 32.1, "CCSD(T)": 33.29, "ZBL": 49.17, "Kr–C": 25.56, "Molière": 30.03}, {"distance_Å": 1.6, "r²SCAN": 20.2, "LDA": 18.56, "PBE0": 20.8, "ωB97M-V": 21.24, "Hartree–Fock": 24.21, "MP2": 19.74, "CCSD(T)": 20.84, "ZBL": 34.98, "Kr–C": 16.49, "Molière": 18.82}, {"distance_Å": 1.8, "r²SCAN": 6.889, "LDA": 5.595, "PBE0": 7.334, "ωB97M-V": 7.596, "Hartree–Fock": 10.06, "MP2": 6.363, "CCSD(T)": 7.232, "ZBL": 18.35, "Kr–C": 6.947, "Molière": 7.48}, {"distance_Å": 2.0, "r²SCAN": 1.337, "LDA": 0.258, "PBE0": 1.66, "ωB97M-V": 1.806, "Hartree–Fock": 3.938, "MP2": 0.83, "CCSD(T)": 1.529, "ZBL": 10.0, "Kr–C": 2.965, "Molière": 3.01}, {"distance_Å": 2.2, "r²SCAN": -0.715, "LDA": -1.656, "PBE0": -0.486, "ωB97M-V": -0.415, "Hartree–Fock": 1.18, "MP2": -1.003, "CCSD(T)": -0.616, "ZBL": 5.613, "Kr–C": 1.278, "Molière": 1.223}, {"distance_Å": 2.4, "r²SCAN": -1.286, "LDA": -2.076, "PBE0": -1.083, "ωB97M-V": -1.067, "Hartree–Fock": 0.036, "MP2": -1.325, "CCSD(T)": -1.124, "ZBL": 3.217, "Kr–C": 0.556, "Molière": 0.501}], "closest_approach": {"about": "The turning point of a head-on collision with that energy in the centre-of-mass frame, by interpolating each method's energies.", "values": [{"energy_eV": 1, "distance_Å": {"r²SCAN": 2.022, "LDA": 1.956, "PBE0": 2.042, "ωB97M-V": 2.051, "Hartree–Fock": 2.218, "MP2": 1.989, "CCSD(T)": 2.033, "ZBL": 2.838, "Kr–C": 2.259, "Molière": 2.245}, "formulas'_errors_in_%_of_r²SCAN's_distance": {"ZBL": 40.3, "Kr–C": 11.7, "Molière": 11.0}, "of_the_methods_but_Hartree–Fock": {"spread_in_%_of_r²SCAN's_distance": 4.7, "against_ZBL": "all stop the atoms closer together"}}, {"energy_eV": 3, "distance_Å": {"r²SCAN": 1.917, "LDA": 1.874, "PBE0": 1.933, "ωB97M-V": 1.94, "Hartree–Fock": 2.053, "MP2": 1.896, "CCSD(T)": 1.927, "ZBL": 2.425, "Kr–C": 1.997, "Molière": 2.001}, "formulas'_errors_in_%_of_r²SCAN's_distance": {"ZBL": 26.5, "Kr–C": 4.2, "Molière": 4.3}, "of_the_methods_but_Hartree–Fock": {"spread_in_%_of_r²SCAN's_distance": 3.4, "against_ZBL": "all stop the atoms closer together"}}, {"energy_eV": 10, "distance_Å": {"r²SCAN": 1.735, "LDA": 1.711, "PBE0": 1.744, "ωB97M-V": 1.75, "Hartree–Fock": 1.801, "MP2": 1.726, "CCSD(T)": 1.743, "ZBL": 2.0, "Kr–C": 1.715, "Molière": 1.737}, "formulas'_errors_in_%_of_r²SCAN's_distance": {"ZBL": 15.3, "Kr–C": -1.2, "Molière": 0.1}, "of_the_methods_but_Hartree–Fock": {"spread_in_%_of_r²SCAN's_distance": 2.3, "against_ZBL": "all stop the atoms closer together"}}, {"energy_eV": 30, "distance_Å": {"r²SCAN": 1.517, "LDA": 1.503, "PBE0": 1.521, "ωB97M-V": 1.525, "Hartree–Fock": 1.549, "MP2": 1.514, "CCSD(T)": 1.523, "ZBL": 1.646, "Kr–C": 1.464, "Molière": 1.5}, "formulas'_errors_in_%_of_r²SCAN's_distance": {"ZBL": 8.6, "Kr–C": -3.5, "Molière": -1.1}, "of_the_methods_but_Hartree–Fock": {"spread_in_%_of_r²SCAN's_distance": 1.4, "against_ZBL": "all stop the atoms closer together"}}, {"energy_eV": 100, "distance_Å": {"r²SCAN": 1.246, "LDA": 1.24, "PBE0": 1.247, "ωB97M-V": 1.248, "Hartree–Fock": 1.257, "MP2": 1.247, "CCSD(T)": 1.249, "ZBL": 1.304, "Kr–C": 1.196, "Molière": 1.247}, "formulas'_errors_in_%_of_r²SCAN's_distance": {"ZBL": 4.6, "Kr–C": -4.0, "Molière": 0.1}, "of_the_methods_but_Hartree–Fock": {"spread_in_%_of_r²SCAN's_distance": 0.8, "against_ZBL": "all stop the atoms closer together"}}, {"energy_eV": 300, "distance_Å": {"r²SCAN": 0.995, "LDA": 0.992, "PBE0": 0.995, "ωB97M-V": 0.995, "Hartree–Fock": 0.998, "MP2": 0.996, "CCSD(T)": 0.997, "ZBL": 1.032, "Kr–C": 0.964, "Molière": 1.023}, "formulas'_errors_in_%_of_r²SCAN's_distance": {"ZBL": 3.7, "Kr–C": -3.1, "Molière": 2.8}, "of_the_methods_but_Hartree–Fock": {"spread_in_%_of_r²SCAN's_distance": 0.5, "against_ZBL": "all stop the atoms closer together"}}, {"energy_eV": 1000, "distance_Å": {"r²SCAN": 0.748, "LDA": 0.747, "PBE0": 0.748, "ωB97M-V": 0.748, "Hartree–Fock": 0.749, "ZBL": 0.773, "Kr–C": 0.729, "Molière": 0.789}, "formulas'_errors_in_%_of_r²SCAN's_distance": {"ZBL": 3.2, "Kr–C": -2.6, "Molière": 5.4}, "of_the_methods_but_Hartree–Fock": {"spread_in_%_of_r²SCAN's_distance": 0.2, "against_ZBL": "all stop the atoms closer together"}}, {"energy_eV": 3000, "distance_Å": {"r²SCAN": 0.551, "LDA": 0.551, "PBE0": 0.551, "ωB97M-V": 0.551, "Hartree–Fock": 0.552, "ZBL": 0.57, "Kr–C": 0.541, "Molière": 0.589}, "formulas'_errors_in_%_of_r²SCAN's_distance": {"ZBL": 3.3, "Kr–C": -2.0, "Molière": 6.8}, "of_the_methods_but_Hartree–Fock": {"spread_in_%_of_r²SCAN's_distance": 0.1, "against_ZBL": "all stop the atoms closer together"}}]}, "momentum_transfer_cross_section": {"about": "The classical scattering integral of 1 − cos θ over the impact area, at that energy in the centre-of-mass frame, by our own quadrature. A calculated curve counts only where it's positive, so the pair's attraction is left out. The nuclear stopping is the energy that the moving atom loses to one at rest, integrated over the impact area, and so is that area times half its loss in a head-on collision. It's for the elements' mean masses, and leaves out electronic stopping.", "values": [{"energy_eV": 100, "area_Å²": {"r²SCAN": 5.55, "LDA": 5.49, "PBE0": 5.57, "ωB97M-V": 5.58, "Hartree–Fock": 5.67, "MP2": 5.56, "CCSD(T)": 5.59, "ZBL": 6.13, "Kr–C": 5.07, "Molière": 5.44}, "formulas'_errors_in_%_of_r²SCAN's_area": {"ZBL": 10.4, "Kr–C": -8.6, "Molière": -2.0}, "nuclear_stopping": {"Cd on Pt": {"energy_in_the_laboratory_eV": 158, "eV_Å²": {"r²SCAN": 406.0, "ZBL": 448.0}}, "Pt on Cd": {"energy_in_the_laboratory_eV": 274, "eV_Å²": {"r²SCAN": 704.0, "ZBL": 777.0}}}}, {"energy_eV": 300, "area_Å²": {"r²SCAN": 3.65, "LDA": 3.62, "PBE0": 3.65, "ωB97M-V": 3.65, "Hartree–Fock": 3.67, "MP2": 3.66, "CCSD(T)": 3.66, "ZBL": 3.9, "Kr–C": 3.37, "Molière": 3.75}, "formulas'_errors_in_%_of_r²SCAN's_area": {"ZBL": 6.9, "Kr–C": -7.5, "Molière": 2.7}, "nuclear_stopping": {"Cd on Pt": {"energy_in_the_laboratory_eV": 473, "eV_Å²": {"r²SCAN": 800.0, "ZBL": 855.0}}, "Pt on Cd": {"energy_in_the_laboratory_eV": 821, "eV_Å²": {"r²SCAN": 1390.0, "ZBL": 1480.0}}}}, {"energy_eV": 1000, "area_Å²": {"r²SCAN": 2.11, "LDA": 2.1, "PBE0": 2.11, "ωB97M-V": 2.11, "Hartree–Fock": 2.11, "ZBL": 2.25, "Kr–C": 2.0, "Molière": 2.31}, "formulas'_errors_in_%_of_r²SCAN's_area": {"ZBL": 6.7, "Kr–C": -5.3, "Molière": 9.5}, "nuclear_stopping": {"Cd on Pt": {"energy_in_the_laboratory_eV": 1576, "eV_Å²": {"r²SCAN": 1540.0, "ZBL": 1640.0}}, "Pt on Cd": {"energy_in_the_laboratory_eV": 2735, "eV_Å²": {"r²SCAN": 2670.0, "ZBL": 2850.0}}}}, {"energy_eV": 3000, "area_Å²": {"r²SCAN": 1.19, "LDA": 1.19, "PBE0": 1.19, "ωB97M-V": 1.19, "Hartree–Fock": 1.19, "ZBL": 1.27, "Kr–C": 1.14, "Molière": 1.35}, "formulas'_errors_in_%_of_r²SCAN's_area": {"ZBL": 6.1, "Kr–C": -4.7, "Molière": 12.9}, "nuclear_stopping": {"Cd on Pt": {"energy_in_the_laboratory_eV": 4729, "eV_Å²": {"r²SCAN": 2620.0, "ZBL": 2780.0}}, "Pt on Cd": {"energy_in_the_laboratory_eV": 8206, "eV_Å²": {"r²SCAN": 4540.0, "ZBL": 4820.0}}}}]}, "electronic_states": {"about": "In r²SCAN. The screening is the energy as a share of the bare nuclei's repulsion. The spin is the excess of electrons with one spin over those with the other, or 2S. Where S² is well over S(S + 1), the determinant mixes several spin states, and its spin needn't be the true ground state's. Other methods' spins are given where their lowest configuration's differs. A dipole is positive if the second atom's end is. The next configuration's energy is over the lowest's, and is given only where one that was run lies within 1 eV. It has to differ in its numbers of σ, π, δ or φ electrons, or of doubly filled orbitals.", "values": [{"distance_Å": 0.4, "screening": 0.0613, "electrons": "44 σ, 50 π, 24 δ, 8 φ", "spin": 2, "S²": 2.01, "highest_filled_level_eV": -4.68, "dipole_D": 1.39, "next_configuration_eV": 0.07, "starts_tried": 17}, {"distance_Å": 0.45, "screening": 0.0479, "electrons": "44 σ, 52 π, 24 δ, 6 φ", "spin": 2, "S²": 2.09, "highest_filled_level_eV": -5.25, "dipole_D": -0.01, "next_configuration_eV": 0.22, "starts_tried": 19}, {"distance_Å": 0.5, "screening": 0.0381, "electrons": "45 σ, 52 π, 24 δ, 5 φ", "spin": 2, "S²": 2.01, "highest_filled_level_eV": -5.93, "dipole_D": -1.6, "next_configuration_eV": 0.11, "starts_tried": 18}, {"distance_Å": 0.6, "screening": 0.0252, "electrons": "46 σ, 52 π, 24 δ, 4 φ", "spin": 0, "S²": 0.0, "highest_filled_level_eV": -6.29, "dipole_D": 1.02, "starts_tried": 8}, {"distance_Å": 0.7, "screening": 0.0169, "electrons": "46 σ, 52 π, 24 δ, 4 φ", "spin": 0, "S²": 0.0, "highest_filled_level_eV": -6.29, "dipole_D": 0.25, "starts_tried": 6}, {"distance_Å": 0.8, "screening": 0.0113, "electrons": "46 σ, 52 π, 24 δ, 4 φ", "spin": 0, "S²": 0.0, "highest_filled_level_eV": -6.46, "dipole_D": 0.52, "starts_tried": 5}, {"distance_Å": 0.9, "screening": 0.00774, "electrons": "46 σ, 52 π, 24 δ, 4 φ", "spin": 0, "S²": 0.0, "highest_filled_level_eV": -6.72, "dipole_D": 1.48, "starts_tried": 11}, {"distance_Å": 1.0, "screening": 0.00544, "electrons": "46 σ, 52 π, 24 δ, 4 φ", "spin": 0, "S²": 0.14, "highest_filled_level_eV": -6.3, "dipole_D": 2.93, "next_configuration_eV": 0.65, "starts_tried": 11}, {"distance_Å": 1.1, "screening": 0.00385, "electrons": "46 σ, 52 π, 24 δ, 4 φ", "spin": 0, "S²": 0.96, "highest_filled_level_eV": -5.56, "dipole_D": 2.18, "next_configuration_eV": 0.45, "starts_tried": 15}, {"distance_Å": 1.2, "screening": 0.00272, "electrons": "46 σ, 52 π, 24 δ, 4 φ", "spin": 0, "S²": 0.0, "highest_filled_level_eV": -5.08, "dipole_D": 2.2, "spin_in_other_methods": {"Hartree–Fock": 2}, "next_configuration_eV": 0.59, "starts_tried": 11}, {"distance_Å": 1.3, "screening": 0.0019, "electrons": "46 σ, 52 π, 24 δ, 4 φ", "spin": 0, "S²": 0.0, "highest_filled_level_eV": -4.88, "dipole_D": 1.54, "starts_tried": 11}, {"distance_Å": 1.4, "screening": 0.00132, "electrons": "46 σ, 52 π, 24 δ, 4 φ", "spin": 0, "S²": 0.0, "highest_filled_level_eV": -4.79, "dipole_D": 0.96, "starts_tried": 13}, {"distance_Å": 1.5, "screening": 0.000901, "electrons": "46 σ, 52 π, 24 δ, 4 φ", "spin": 0, "S²": 0.0, "highest_filled_level_eV": -4.76, "dipole_D": 0.24, "starts_tried": 13}, {"distance_Å": 1.6, "screening": 0.000599, "electrons": "46 σ, 52 π, 24 δ, 4 φ", "spin": 0, "S²": 0.0, "highest_filled_level_eV": -4.76, "dipole_D": -0.52, "starts_tried": 14}, {"distance_Å": 1.8, "screening": 0.00023, "electrons": "46 σ, 52 π, 24 δ, 4 φ", "spin": 0, "S²": 0.0, "highest_filled_level_eV": -4.79, "dipole_D": -1.63, "starts_tried": 14}, {"distance_Å": 2.0, "screening": 4.96e-05, "electrons": "46 σ, 52 π, 24 δ, 4 φ", "spin": 0, "S²": 0.0, "highest_filled_level_eV": -4.51, "dipole_D": -2.14, "next_configuration_eV": 0.84, "starts_tried": 14}, {"distance_Å": 2.2, "screening": -2.92e-05, "electrons": "46 σ, 52 π, 24 δ, 4 φ", "spin": 0, "S²": 0.12, "highest_filled_level_eV": -4.29, "dipole_D": -2.19, "spin_in_other_methods": {"Hartree–Fock": 2}, "next_configuration_eV": 0.42, "starts_tried": 16}, {"distance_Å": 2.4, "screening": -5.72e-05, "electrons": "46 σ, 52 π, 24 δ, 4 φ", "spin": 0, "S²": 0.47, "highest_filled_level_eV": -4.33, "dipole_D": -1.8, "spin_in_other_methods": {"Hartree–Fock": 2}, "next_configuration_eV": 0.11, "starts_tried": 19}]}, "convergence_with_the_basis": [{"distance_Å": 0.6, "r²SCAN_eV": {"double_zeta": 2290.3, "triple_zeta": 2263.8, "quadruple_zeta": 2255.1}, "triple_over_quadruple_in_%": 0.4}, {"distance_Å": 1.0, "r²SCAN_eV": {"double_zeta": 299.4, "triple_zeta": 293.3, "quadruple_zeta": 291.0}, "triple_over_quadruple_in_%": 0.8}, {"distance_Å": 1.5, "r²SCAN_eV": {"double_zeta": 33.06, "triple_zeta": 32.38, "quadruple_zeta": 32.24}, "triple_over_quadruple_in_%": 0.4}, {"distance_Å": 2.0, "r²SCAN_eV": {"double_zeta": 1.409, "triple_zeta": 1.337, "quadruple_zeta": 1.324}, "triple_over_quadruple_in_%": 1.0}], "against_VASP": {"about": "How close VASP's PAW files can come. These are other runs than those above: r²SCAN without spin and with Fermi smearing of 0.3 eV, for the pair and its atoms, so that both codes treat spin and occupations alike. The values are free energies. VASP had its PBE-made files, a cubic box of 11 Å and the stated cutoff. Its error is against PySCF with all electrons, and includes those of its frozen cores, its overlapping spheres, its cutoff and its box, and that of PySCF's basis. The box's reached 3.5% in tests with Cs, at 3 eV. VASP's error is given as a percentage only where the all-electron repulsion is over 3 eV. A null is a run that didn't converge or finish, as VASP's may not where its spheres overlap far.", "values": [{"distance_Å": 1.1, "all_electrons_eV": 189.0, "VASP_eV": {"Cd and Pt at 400 eV": 101.8, "Cd and Pt_pv at 400 eV": 167.2, "Cd_sv_GW and Pt_sv_GW at 900 eV": 220.5}, "error_in_%": {"Cd and Pt at 400 eV": -46.1, "Cd and Pt_pv at 400 eV": -11.5, "Cd_sv_GW and Pt_sv_GW at 900 eV": 16.7}}, {"distance_Å": 1.2, "all_electrons_eV": 122.3, "VASP_eV": {"Cd and Pt at 400 eV": 70.44, "Cd and Pt_pv at 400 eV": 111.9, "Cd_sv_GW and Pt_sv_GW at 900 eV": 138.5}, "error_in_%": {"Cd and Pt at 400 eV": -42.4, "Cd and Pt_pv at 400 eV": -8.5, "Cd_sv_GW and Pt_sv_GW at 900 eV": 13.3}}, {"distance_Å": 1.3, "all_electrons_eV": 79.13, "VASP_eV": {"Cd and Pt at 400 eV": 50.11, "Cd and Pt_pv at 400 eV": 75.28, "Cd_sv_GW and Pt_sv_GW at 900 eV": 86.74}, "error_in_%": {"Cd and Pt at 400 eV": -36.7, "Cd and Pt_pv at 400 eV": -4.9, "Cd_sv_GW and Pt_sv_GW at 900 eV": 9.6}}, {"distance_Å": 1.4, "all_electrons_eV": 51.03, "VASP_eV": {"Cd and Pt at 400 eV": 36.06, "Cd and Pt_pv at 400 eV": 50.58, "Cd_sv_GW and Pt_sv_GW at 900 eV": 54.22}, "error_in_%": {"Cd and Pt at 400 eV": -29.3, "Cd and Pt_pv at 400 eV": -0.9, "Cd_sv_GW and Pt_sv_GW at 900 eV": 6.3}}, {"distance_Å": 1.5, "all_electrons_eV": 32.57, "VASP_eV": {"Cd and Pt at 400 eV": 25.61, "Cd and Pt_pv at 400 eV": 33.52, "Cd_sv_GW and Pt_sv_GW at 900 eV": 33.79}, "error_in_%": {"Cd and Pt at 400 eV": -21.4, "Cd and Pt_pv at 400 eV": 2.9, "Cd_sv_GW and Pt_sv_GW at 900 eV": 3.7}}, {"distance_Å": 1.6, "all_electrons_eV": 20.37, "VASP_eV": {"Cd and Pt at 400 eV": 17.59, "Cd and Pt_pv at 400 eV": 21.61, "Cd_sv_GW and Pt_sv_GW at 900 eV": 20.83}, "error_in_%": {"Cd and Pt at 400 eV": -13.7, "Cd and Pt_pv at 400 eV": 6.1, "Cd_sv_GW and Pt_sv_GW at 900 eV": 2.2}}, {"distance_Å": 1.8, "all_electrons_eV": 7.019, "VASP_eV": {"Cd and Pt at 400 eV": 6.958, "Cd and Pt_pv at 400 eV": 7.745, "Cd_sv_GW and Pt_sv_GW at 900 eV": 7.085}, "error_in_%": {"Cd and Pt at 400 eV": -0.9, "Cd and Pt_pv at 400 eV": 10.3, "Cd_sv_GW and Pt_sv_GW at 900 eV": 0.9}}, {"distance_Å": 2.0, "all_electrons_eV": 1.355, "VASP_eV": {"Cd and Pt at 400 eV": 1.559, "Cd and Pt_pv at 400 eV": 1.639, "Cd_sv_GW and Pt_sv_GW at 900 eV": 1.36}}, {"distance_Å": 2.2, "all_electrons_eV": -0.841, "VASP_eV": {"Cd and Pt at 400 eV": -0.723, "Cd and Pt_pv at 400 eV": -0.728, "Cd_sv_GW and Pt_sv_GW at 900 eV": -0.84}}, {"distance_Å": 2.4, "all_electrons_eV": -1.507, "VASP_eV": {"Cd and Pt at 400 eV": -1.447, "Cd and Pt_pv at 400 eV": -1.454, "Cd_sv_GW and Pt_sv_GW at 900 eV": -1.501}}]}, "notes_on_the_results": {"doubts": ["At 2.2, 2.4 Å a coupled-cluster amplitude is over 0.25, so one determinant describes the pair poorly, and MP2 and CCSD(T) are less sure there."]}, "run_times": ["a free atom's levels in PySCF, in r²SCAN and then Hartree–Fock, to choose its frozen core, 2 runs (1 atoms): 3 to 10 s each on 16 vCPUs (AMD EPYC).", "all-electron runs of a free atom in PySCF: a search of its configurations in r²SCAN, and then LDA, PBE0, ωB97M-V, Hartree–Fock, MP2 and CCSD(T), 2 runs (1 atoms): 19 to 421 s each on 16 vCPUs (AMD EPYC, Intel Xeon).", "all-electron runs of the pair at each distance in PySCF: a search of its configurations in r²SCAN, and then LDA, PBE0, ωB97M-V, Hartree–Fock, MP2 and CCSD(T) (2 atoms): 5,255 s on 32 vCPUs (AMD EPYC).", "a search of the pair's configurations, in all-electron Hartree–Fock in PySCF (2 atoms): 3,049 s on 32 vCPUs (AMD EPYC).", "all-electron runs of a free atom in PySCF, from each high-spin filling of its s and d orbitals: r²SCAN, LDA, PBE0, ωB97M-V, Hartree–Fock, MP2 and CCSD(T) (1 atoms): 360 s on 16 vCPUs (AMD EPYC).", "all-electron r²SCAN single points without spin in PySCF, of the pair and its atoms (2 atoms): 331 s on 16 vCPUs (AMD EPYC)."]}